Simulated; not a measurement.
{"formula": "CdP4", "space_group": "P2_1/c", "property": "relaxed structure and ground state", "method": {"name": "SCAN", "program": "VASP 6.6.1", "in_general": "The crystal is relaxed with density functional theory in VASP, a plane-wave PAW code, using SCAN, a meta-GGA functional, with spin. DFT starts from a learned potential's guess (PET-MAD or PET-OMat) where that lies near the starting structure, and from the starting structure too where the guess goes far. A few collinear magnetic orders are tried wherever a moment survives, and the relaxation keeps the starting symmetry unless such an order lowers it. All this is at 0 K, for perfectly ordered crystals, without zero-point energy, spin–orbit coupling, a Hubbard U or long-range dispersion forces. VASP gives the energies, forces and stresses, and our own optimiser moves the atoms and the cell, with the stress corrected for the finite cutoff."}, "values": {"volume_Å3_per_atom": 20.52, "density_g_per_cm3": 3.82, "formation_energy_eV_per_atom": -0.123, "band_gap_eV": 0.66, "least_direct_gap_eV": 0.83, "magnetic_order": "none"}, "structure": {"cell": {"a": 5.281, "b": 5.159, "c": 7.64, "beta": 99.58}, "sites": [["Cd", "2a", 0, 0, 0], ["P", "4e", 0.2624, 0.2104, 0.7515], ["P", "4e", 0.3996, 0.6017, 0.0996]], "relaxed_in": "SCAN", "starting_structure": "a measured one from the Crystallography Open Database", "before_relaxation": {"space_group": "P2_1/c", "cell": {"a": 5.27, "b": 5.19, "c": 7.66, "beta": 99.47}, "sites": [["Cd", "2a", 0, 0, 0], ["P", "4e", 0.259, 0.205, 0.75], ["P", "4e", 0.398, 0.603, 0.097]]}}, "measured": ["Measured at an unlisted temperature: a = 5.270 Å, b = 5.190 Å, c = 7.660 Å and β = 99.47° (Krebs et al., Zeitschrift für anorganische und allgemeine Chemie 285, 15, 1956; COD 1537549). The relaxed volume is 0.7% smaller. In the measured cell, the relaxed fractional coordinates put every atom within 0.04 Å of its measured place."], "notes_on_the_results": {"notes": ["Relaxed CdP₄: space group P2_1/c, 10 atoms in the primitive cell, 20.52 Å³ per atom, 3.82 g/cm³", "Neighbours: Cd has 6 P (2 at 2.64, 2 at 2.75 and 2 at 2.95 Å) [CdP₆ octahedron, uneven bonds, angles 87 to 93°]. P1 has 2 P at 2.18 Å (107° apart) and 2 Cd at 2.64 and 2.75 Å. P2 has 3 P (2 at 2.18 and 1 at 2.25 Å) and 1 Cd at 2.95 Å.", "Formation energy: −0.123 eV per atom, from hcp Cd (space group P6_3/mmc) and black P (space group Cmce; measured enthalpies usually start from red P or else from white P, which lies higher).", "Magnetism: no moments survive from a start with parallel spins.", "Band gap (SCAN): 0.66 eV, indirect, from Γ to a point near k = (0.1, 0, −0.21). At their nearest, the two edges' k-points lie 0.20 Å⁻¹ apart. The least direct gap is 0.83 eV, at a point near k = (0.04, 0, −0.01). Here k is in the reciprocal axes of the conventional cell."]}, "run_times": {"this_calculation": ["VASP, SCAN single point, 3 runs (10 atoms): from 2.2 min (24 k-points, spin-polarised, light settings) to 4.0 min (128 k-points) on 4 vCPUs (AMD EPYC), summing to 8.6 min.", "The learned potential PET-OMat, finite-difference Hessian to precondition DFT's relaxation (10 atoms): 12 s on 4 vCPUs (AMD EPYC).", "VASP, SCAN relaxation (10 atoms, 48 k-points, 4 steps): 3.7 min on 16 vCPUs (AMD EPYC).", "VASP, SCAN single point with band energies (10 atoms, 96 k-points, bands at 247 k-points): 5.3 min on 16 vCPUs (Intel Xeon).", "Together these used 3.0 vCPU-hours."]}}